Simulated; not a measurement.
{"material": "amorphous Al₀.₆Nd₀.₄O₁.₅ on Si", "family": "amorphous insulators on silicon, germanium and other cubic channels", "design": {"channel": "Si", "host": "Al", "guest": "Nd", "share": 0.4, "nitrogen": 0}, "what": "one cell of amorphous Al₀.₆Nd₀.₄O₁.₅", "formula": "Al26Nd18O66", "method": "Quenched from the melt with the learned potential PET-MAD, which also gave the vibrations, and relaxed with its cell in r²SCAN (our DFT code). The gap with vibrations is from one snapshot, so its difference from the gap at rest is noisy. A gap is at Γ. It passes over one filled level for every 20 anions, and up to as many empty ones that are spread over fewer than ten atoms. The optical permittivity is from r²SCAN in VASP.", "check_against_measurements": {"summary": "This method failed its check, against internal photoemission from one group on 12 channels and photoemission from seven groups on silicon. Between channels, a change in the insulator's conduction edge over the channel's valence edge was 0.68 eV off (root mean square), where 0.5 was allowed and predicting no change gives 0.70. A change of insulator was 0.69 eV off for electrons, against 0.64, and 0.87 for holes, against 0.92. Without silica, both were about twice as far off as predicting no change. Against internal photoemission, the conduction edges of insulators other than silica lay 0.5 eV too low on silicon, on average, and 0.5 eV too high on germanium. Barriers for holes were 0.7 eV too high on average, and Al₂O₃'s and HfO₂'s on silicon 0.9 to 2.3 eV too high. Nine of the alloy channels weren't compared, SiGe among them. The channel's gap, which the barrier for electrons subtracts, is unchecked, as are the density, the permittivity and the bonds.", "properties": {}}, "known_limit": "Where our DFT code holds a lanthanide's 4f shell in the core, it uses pslibrary's PAW files with an added f projector. That projector was set by agreement with VASP, so a repeat in VASP isn't wholly independent.", "caveats": ["The learned potential treated Nd as La. DFT has Nd with its 4f shell in the core, so the edges leave out any 4f levels.", "By our own rule, a cell is partly crystallised if its cations' strongest Bragg peak is over half a perfect crystal's. Glassy ones have 0.15 to 0.4 of it, and some lie between.", "The hybrid's gaps of these glasses can miss those of real films by about 2 eV either way. Silica's is 9.9 eV against a measured 8.9 (Afanas'ev and Stesmans, 2000)."], "quench_ps": 13.8, "partly_crystallised": false, "density_g_cm3": 4.607, "optical_permittivity_zz": 3.216, "gap_ev": {"r2scan": 4.228, "hse06": 5.231, "dielectric_dependent_pbe0": 6.528, "dielectric_dependent_pbe0_with_vibrations": 6.3}, "cations": {"Al": {"anions_around": 4.077, "median_bond_angstrom": 1.771}, "Nd": {"anions_around": 6.5, "median_bond_angstrom": 2.454}}, "largest_force_left_ev_angstrom": 0.011, "structure_from_learned_potential": {"lattice_angstrom": [[11.732, 0.0, 0.0], [0.0, 11.732, 0.0], [0.0, 0.0, 11.732]], "sites_fractional": [["Al", 0.9421, 0.3386, 0.3216], ["O", 0.6403, 0.1335, 0.9161], ["O", 0.0702, 0.5204, 0.8324], ["Al", 0.7476, 0.4992, 0.3227], ["O", 0.0218, 0.2089, 0.3246], ["O", 0.5979, 0.6979, 0.8469], ["O", 0.8421, 0.855, 0.842], ["Nd", 0.5969, 0.5952, 0.6576], ["O", 0.4694, 0.0155, 0.8219], ["O", 0.6701, 0.7188, 0.0848], ["O", 0.4176, 0.5313, 0.5618], ["O", 0.2049, 0.148, 0.0814], ["O", 0.9842, 0.1239, 0.5493], ["O", 0.6492, 0.2206, 0.123], ["Nd", 0.0942, 0.7727, 0.033], ["Al", 0.9197, 0.2627, 0.8969], ["Nd", 0.4573, 0.64, 0.381], ["O", 0.238, 0.3729, 0.9577], ["Al", 0.9463, 0.0067, 0.4663], ["Al", 0.8746, 0.6066, 0.5378], ["O", 0.8623, 0.2267, 0.7623], ["Al", 0.0511, 0.2333, 0.4765], ["Al", 0.4883, 0.1445, 0.8921], ["O", 0.6758, 0.4307, 0.7204], ["Nd", 0.5377, 0.0993, 0.6233], ["O", 0.9246, 0.5173, 0.6504], ["O", 0.1898, 0.873, 0.1596], ["O", 0.7732, 0.8281, 0.2903], ["O", 0.2556, 0.1459, 0.8301], ["Al", 0.9757, 0.5691, 0.1876], ["Nd", 0.6737, 0.175, 0.3371], ["O", 0.3682, 0.8277, 0.4499], ["O", 0.0116, 0.7238, 0.7268], ["O", 0.7951, 0.3553, 0.308], ["Al", 0.24, 0.9959, 0.7867], ["Al", 0.7302, 0.1132, 0.0519], ["O", 0.4853, 0.2557, 0.7913], ["Nd", 0.2815, 0.4869, 0.1522], ["O", 0.2639, 0.3795, 0.3016], ["O", 0.1824, 0.2812, 0.5222], ["O", 0.2377, 0.6204, 0.9804], ["Nd", 0.6653, 0.3381, 0.888], ["Al", 0.9379, 0.5228, 0.9158], ["O", 0.1681, 0.8162, 0.5536], ["O", 0.3502, 0.0124, 0.2958], ["Al", 0.0515, 0.578, 0.6934], ["Al", 0.6893, 0.6382, 0.9507], ["Al", 0.8639, 0.8945, 0.9897], ["Nd", 0.7097, 0.8605, 0.5066], ["O", 0.0696, 0.6793, 0.2144], ["Al", 0.7893, 0.7315, 0.1803], ["O", 0.3205, 0.9737, 0.659], ["O", 0.8889, 0.7823, 0.0832], ["Nd", 0.3762, 0.7348, 0.889], ["Al", 0.0609, 0.8472, 0.6469], ["Al", 0.8621, 0.7273, 0.7655], ["O", 0.8104, 0.0689, 0.1921], ["Al", 0.5031, 0.2505, 0.1346], ["O", 0.7631, 0.5305, 0.4698], ["O", 0.7922, 0.7031, 0.6345], ["O", 0.4064, 0.2205, 0.5503], ["O", 0.8307, 0.5939, 0.2309], ["O", 0.736, 0.9629, 0.0165], ["O", 0.2671, 0.6202, 0.3319], ["O", 0.9913, 0.9528, 0.3311], ["O", 0.6108, 0.522, 0.269], ["O", 0.4586, 0.6266, 0.1278], ["O", 0.5823, 0.7159, 0.5102], ["O", 0.2583, 0.8924, 0.9016], ["O", 0.8644, 0.3983, 0.9119], ["O", 0.1761, 0.5548, 0.6183], ["O", 0.6752, 0.2174, 0.5294], ["Nd", 0.3151, 0.3007, 0.6898], ["O", 0.6999, 0.9722, 0.6783], ["Nd", 0.3312, 0.9921, 0.0946], ["Nd", 0.3185, 0.2036, 0.3733], ["Nd", 0.6241, 0.9144, 0.8624], ["O", 0.3549, 0.7307, 0.6817], ["O", 0.4658, 0.3945, 0.1118], ["Nd", 0.0141, 0.1155, 0.1173], ["Nd", 0.1423, 0.4931, 0.4263], ["O", 0.9945, 0.5634, 0.0421], ["O", 0.4878, 0.2203, 0.2794], ["O", 0.3223, 0.5186, 0.7869], ["O", 0.5048, 0.8197, 0.2643], ["O", 0.9376, 0.9028, 0.5761], ["O", 0.8525, 0.1808, 0.9999], ["O", 0.0199, 0.4441, 0.2537], ["Al", 0.5275, 0.7627, 0.13], ["Al", 0.3117, 0.845, 0.5877], ["O", 0.6449, 0.5074, 0.0052], ["O", 0.804, 0.0213, 0.4172], ["Nd", 0.1508, 0.7971, 0.3436], ["O", 0.5547, 0.994, 0.4424], ["Al", 0.2124, 0.5027, 0.8897], ["O", 0.0558, 0.2272, 0.9299], ["Al", 0.5577, 0.5104, 0.1288], ["Al", 0.8445, 0.9578, 0.2836], ["Nd", 0.9025, 0.0378, 0.7372], ["Al", 0.4482, 0.9222, 0.3627], ["O", 0.9688, 0.3598, 0.4704], ["O", 0.9936, 0.9632, 0.9957], ["O", 0.9954, 0.6442, 0.4624], ["O", 0.0938, 0.9598, 0.7412], ["Al", 0.3166, 0.5881, 0.6537], ["O", 0.4348, 0.1667, 0.0296], ["O", 0.4762, 0.8484, 0.0207], ["Nd", 0.8069, 0.3415, 0.6], ["Al", 0.2025, 0.2247, 0.9514], ["O", 0.8279, 0.627, 0.8771]]}, "structure_after_r2scan": {"lattice_angstrom": [[11.976, 0.123, 0.067], [0.123, 11.656, -0.035], [0.067, -0.035, 11.243]], "sites_fractional": [["Al", 0.9388, 0.3385, 0.3246], ["O", 0.6463, 0.1306, 0.9112], ["O", 0.0766, 0.5144, 0.8118], ["Al", 0.746, 0.499, 0.3236], ["O", 0.015, 0.2066, 0.322], ["O", 0.5918, 0.7006, 0.8405], ["O", 0.8433, 0.8637, 0.8407], ["Nd", 0.5984, 0.5993, 0.6525], ["O", 0.4799, 0.0179, 0.8129], ["O", 0.6679, 0.7198, 0.0816], ["O", 0.4322, 0.5425, 0.5575], ["O", 0.2008, 0.1425, 0.0882], ["O", 0.9893, 0.1176, 0.5509], ["O", 0.6548, 0.2277, 0.119], ["Nd", 0.09, 0.7687, 0.0366], ["Al", 0.9216, 0.2676, 0.8957], ["Nd", 0.4588, 0.6466, 0.3782], ["O", 0.2364, 0.3773, 0.9651], ["Al", 0.9486, 0.0033, 0.4628], ["Al", 0.8665, 0.6028, 0.5534], ["O", 0.8689, 0.2343, 0.7543], ["Al", 0.0528, 0.2298, 0.4793], ["Al", 0.4971, 0.1421, 0.8961], ["O", 0.6748, 0.4332, 0.7208], ["Nd", 0.5475, 0.1083, 0.6262], ["O", 0.911, 0.5229, 0.6813], ["O", 0.21, 0.8507, 0.1607], ["O", 0.7721, 0.8287, 0.2943], ["O", 0.2443, 0.152, 0.8325], ["Al", 0.9721, 0.5658, 0.1749], ["Nd", 0.6831, 0.1764, 0.3382], ["O", 0.3626, 0.8267, 0.4479], ["O", 0.0116, 0.7254, 0.7317], ["O", 0.7934, 0.3525, 0.3164], ["Al", 0.2213, 0.0017, 0.7891], ["Al", 0.7337, 0.1123, 0.0493], ["O", 0.4875, 0.2583, 0.7984], ["Nd", 0.2968, 0.4927, 0.143], ["O", 0.2627, 0.3696, 0.2859], ["O", 0.1835, 0.2795, 0.5156], ["O", 0.2359, 0.6239, 0.9751], ["Nd", 0.6716, 0.3362, 0.8895], ["Al", 0.9374, 0.5236, 0.8883], ["O", 0.1606, 0.8204, 0.5519], ["O", 0.3553, 0.0188, 0.2973], ["Al", 0.0511, 0.5817, 0.6631], ["Al", 0.6859, 0.6364, 0.9434], ["Al", 0.865, 0.8953, 0.9941], ["Nd", 0.7091, 0.8649, 0.5053], ["O", 0.0618, 0.6722, 0.2207], ["Al", 0.7853, 0.7295, 0.1794], ["O", 0.304, 0.9753, 0.6617], ["O", 0.8879, 0.7776, 0.0845], ["Nd", 0.3683, 0.7428, 0.8902], ["Al", 0.0546, 0.8507, 0.6518], ["Al", 0.8639, 0.7322, 0.7656], ["O", 0.8118, 0.0747, 0.1926], ["Al", 0.5097, 0.2494, 0.1404], ["O", 0.7631, 0.5298, 0.4767], ["O", 0.7875, 0.7119, 0.6338], ["O", 0.4089, 0.2214, 0.5533], ["O", 0.8284, 0.5901, 0.2281], ["O", 0.7348, 0.9593, 0.0235], ["O", 0.2706, 0.611, 0.3266], ["O", 0.992, 0.9463, 0.322], ["O", 0.6105, 0.5246, 0.2736], ["O", 0.4609, 0.6285, 0.1261], ["O", 0.5853, 0.7232, 0.502], ["O", 0.2517, 0.8985, 0.9058], ["O", 0.8612, 0.4016, 0.9163], ["O", 0.1863, 0.549, 0.6011], ["O", 0.6837, 0.2175, 0.5361], ["Nd", 0.3172, 0.2967, 0.7022], ["O", 0.7018, 0.9759, 0.68], ["Nd", 0.3259, 0.9905, 0.0939], ["Nd", 0.328, 0.2053, 0.3745], ["Nd", 0.6275, 0.9117, 0.8641], ["O", 0.3424, 0.7289, 0.6855], ["O", 0.4703, 0.394, 0.1127], ["Nd", 0.0098, 0.1197, 0.1188], ["Nd", 0.1469, 0.4761, 0.4124], ["O", 0.9957, 0.5694, 0.0229], ["O", 0.5012, 0.2229, 0.2916], ["O", 0.3215, 0.5029, 0.7803], ["O", 0.5076, 0.8218, 0.2658], ["O", 0.9328, 0.8999, 0.5761], ["O", 0.8551, 0.1688, 0.9856], ["O", 0.012, 0.4414, 0.2494], ["Al", 0.528, 0.7659, 0.1257], ["Al", 0.3007, 0.8457, 0.5898], ["O", 0.6433, 0.5053, 0.0001], ["O", 0.8078, 0.0228, 0.4179], ["Nd", 0.1612, 0.7848, 0.341], ["O", 0.5545, 0.9925, 0.4504], ["Al", 0.2068, 0.5035, 0.8833], ["O", 0.0521, 0.2411, 0.9481], ["Al", 0.559, 0.5099, 0.1284], ["Al", 0.8468, 0.9552, 0.2788], ["Nd", 0.8871, 0.0406, 0.7312], ["Al", 0.4488, 0.9245, 0.3677], ["O", 0.9719, 0.3601, 0.4778], ["O", 0.9945, 0.9557, 0.0134], ["O", 0.0031, 0.6215, 0.5048], ["O", 0.0794, 0.9663, 0.749], ["Al", 0.3195, 0.5829, 0.6479], ["O", 0.4422, 0.1567, 0.0404], ["O", 0.475, 0.854, 0.0154], ["Nd", 0.8057, 0.3471, 0.5999], ["Al", 0.1958, 0.2309, 0.9621], ["O", 0.8215, 0.6332, 0.8761]]}, "run_times": ["r²SCAN and HSE06 on the channel's crystal in our DFT code (8 atoms): 26 s on 16 vCPUs (Intel Xeon).", "melt, quench and vibrations of the glass with PET-MAD, 6 runs (110 atoms): 1,708 to 1,842 s each on 4 vCPUs (Intel Xeon).", "r²SCAN relaxation of the glass in our DFT code, 6 runs (110 atoms): 166 to 825 s each on 16 vCPUs (AMD EPYC, Intel Xeon).", "levels of the glass in our DFT code, once with HSE06 and twice with dielectric-dependent PBE0, 6 runs (110 atoms): 182 to 276 s each on 16 vCPUs (AMD EPYC).", "melt and quench of the insulator on the channel with PET-MAD, 10 runs (224 atoms): 837 to 1,751 s each on 16 vCPUs (AMD EPYC).", "r²SCAN relaxation of the stack in our DFT code, 10 runs (224 atoms): 132 to 279 s each on 16 vCPUs (AMD EPYC, Intel Xeon)."]}